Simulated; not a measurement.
{"property": "adsorption energy", "adsorbate": "ZrCl4", "adsorbate_name": "zirconium tetrachloride", "adsorbate_formula": "Cl4Zr", "surface": "bare cubic TaN(100), distorted", "series": ["Adsorption of compounds of Zr on bare cubic TaN(100), distorted, changing the ligands", "Adsorption of the compounds MCl4 on bare cubic TaN(100), distorted, changing the central atom M", "Adsorption of ZrCl4 on the bare (100) faces of cubic nitrides and carbides, changing the compound"], "definition": "The energy of the slab with one adsorbate, less those of the relaxed clean slab and the free adsorbate, so that a negative one means binding. It has no zero-point, thermal or spin–orbit term.", "method": "Plane-wave PAW DFT, with a dipole correction and Gaussian smearing of 0.2 eV, extrapolated to none. r²SCAN+rVV10 relaxed the slabs at a cutoff of 570 eV with a Γ-centred 3×3 mesh. rev-vdW-DF2 and vdW-DF2 each relaxed the lowest structure and its references again, with no search of its own (so a looser form may be lower in it) and with the slab scaled to its own lattice, at 510 eV (570 for vdW-DF2). The free adsorbate is in a box, at Γ with 0.01 eV of smearing. The DFT code's cutoffs are the middle of a smooth edge, and its single points have its search for lower electronic states. The slab's runs have no spin.", "slab": "The slab was cut from the bulk crystal, with 3 atomic layers. The lowest is held at the bulk's places. The best arrangements from annealing with the learned potential PET-MAD-S were at most 0.01 eV lower in DFT. Its cell has 48 Ta and 48 N, and one adsorbate on one side, which is 0.65 per nm².", "search": "The learned potential PET-MAD with D3 and another learned potential proposed poses from 208 starts and 48 further moves. DFT took a few steps in 7 trials, and went on to relax 2. The search was for the whole molecule, and didn't look for its reactions, whose products may lie much lower. Starts were put in contact, so a barrier may lie between the gas and a structure here.", "known_errors": "Against 5 measured energies of small molecules on RuO₂, IrO₂ and TiN, r²SCAN+rVV10 failed our check. It missed them by 0.47 eV on average (41% of their mean), mostly binding too strongly. The other methods' errors in the energies were 31% in rev-vdW-DF2, 17% in vdW-DF2 and 36% in RPBE. None of those adsorbates had Cl or Zr. Against the RPA on its own structures, on Cu, Ru, Mo and TiN, r²SCAN+rVV10 bound molecules more strongly by 0.42 eV on average (44%, in 38 cases), and atoms and radicals by 0.45 eV (12%, in 17). rev-vdW-DF2 did so by 21% and 13%. In 70 random cases, two searches that were at least as thorough as this one differed by over 0.05 eV in five (by up to 1.2 eV, or about 50%), and in a sixth only one of them found a minimum with the molecule whole. So a lower structure is missed in a few per cent or more. In 25 cases, 1.3 to 2 times the area moved the energy by 0.02 eV on average (1%), and 0.19 at most. On ten metallic faces two more held layers moved CO's and O's energies by 0.06 eV on average (2%), and by 0.13 at most. ", "notes": ["Real cubic TaN has vacancies. This perfect, thin slab distorts, which lifts one top N in four and lowers the energy by about 0.17 eV for each top Ta. That pattern is this cell's, not a measured one, and an adsorbate can change it.", "The energies here count from a higher, metastable form."], "adsorption_energy_eV": {"r²SCAN+rVV10": -4.63, "rev-vdW-DF2": -4.08, "vdW-DF2": -3.02}, "agreement": "The 3 functionals agree on the sign. They span 1.61 eV, or 35% of r²SCAN+rVV10's value.", "log10_of_the_desorption_rate_per_s": {"about": "Only an estimate, which takes the binding energy for the barrier. Its prefactor of 1e16 per second is assumed, and could be off by two or three powers of ten. Each 0.1 eV of error in the energy is about another, and r²SCAN+rVV10 mostly binds too strongly, so the true rate is probably higher, and may lie outside the range. A reaction may come first.", "150 °C": {"r²SCAN+rVV10": -39, "range_over_the_functionals": [-39, -20]}, "300 °C": {"r²SCAN+rVV10": -25, "range_over_the_functionals": [-25, -11]}}, "in_r²SCAN+rVV10": {"geometry": {"about": "A bond here is a distance within 0.4 Å of the sum of two covalent radii, or 0.3 Å with H.", "binding": "Its Zr is bonded to 1 N and 2 Ta of the surface; 4 of its Cl are each bonded to 1 Ta of the surface.", "bonds_to_the_surface": {"adsorbate Zr (which had bonds to 4 Cl) to surface Ta (which had 5 N among its neighbours)": {"ang": [2.9, 2.9], "bond_index_ICOBI": [0.51, 0.52]}, "adsorbate Zr (which had bonds to 4 Cl) to surface N (which had bonds to 5 Ta)": {"ang": [2.17], "bond_index_ICOBI": [0.61]}, "adsorbate Cl (which had bonds to 1 Zr) to surface Ta (which had 5 N among its neighbours)": {"ang": [2.51, 2.51, 2.54, 2.54], "bond_index_ICOBI": [0.48, 0.48, 0.44, 0.44]}}, "height_of_its_lowest_Zr_over_the_outermost_N_ang": 1.69, "its_most_changed_bonds_free_and_adsorbed_ang": {"Zr–Cl": [[2.323, 2.564], [2.323, 2.563], [2.323, 2.511], [2.324, 2.51]]}, "largest_move_in_the_slab_but_for_H_ang": {"N": 0.61}, "shortest_distance_to_its_periodic_images_ang": 8.82}, "parts_of_the_energy_eV": {"straining_the_slab": 1.37, "straining_the_adsorbate": 2.92, "joining_the_two_in_those_shapes": -8.92}, "rVV10's_term_within_the_whole_eV": -0.81, "bader_charges_e": {"net_on_the_adsorbate's_atoms": -0.94, "at_its_closest_bonds_before_and_after": {"adsorbate Zr (which had bonds to 4 Cl)": [2.35, 1.83], "surface N (which had bonds to 5 Ta)": [-1.67, -1.88], "adsorbate Cl (which had bonds to 1 Zr)": [-0.59, -0.68], "surface Ta (which had 5 N among its neighbours)": [1.82, 1.81]}}, "dipole_of_the_free_adsorbate_debye": 0.01, "work_function_clean_and_covered_eV": [3.35, 3.68], "d_band_centre_of_the_clean_site_from_the_fermi_level_eV": {"Ta": 0.56}, "vibrations": {"about": "Harmonic and unscaled. The slab is fixed but for atoms bonded to the adsorbate (unless 6.5 or more times as heavy as their partner), so some modes are partly the slab's. The zero-point change is with all of it fixed. The adsorbed list has only modes with over 12% of their kinetic energy on the adsorbate, so it may lack the Zr–N stretching against the surface, in which mostly the slab's lighter atom moves. Modes against the surface are rough, and those under 100 cm⁻¹ aren't listed.", "free_per_cm": [425, 423, 422, 373, 105, 104, 104], "adsorbed_per_cm": [314, 308, 286, 266, 220, 219, 217, 202, 201, 147, 146, 141, 140, 129, 128, 127, 124, 115, 114, 112, 108, 104], "change_of_zero_point_energy_on_adsorption_eV": 0.04}, "structure": {"about": "In Å, from the slab's nearest atom, with z along the outward normal.", "cell_ang": [[12.409, 0.0, 0.0], [0.0, 12.409, 0.0], [0.0, 0.0, 26.0]], "adsorbate": ["Zr -0.32 0.00 2.14", "Cl -2.08 1.75 2.53", "Cl 1.51 1.76 2.47", "Cl 1.52 -1.76 2.47", "Cl -2.08 -1.75 2.53"], "nearest_atoms_of_the_slab": ["N 0.00 0.00 0.00", "Ta -1.74 1.45 0.07", "Ta -1.74 -1.44 0.07", "Ta 1.41 -1.70 -0.07", "Ta 1.40 1.70 -0.07", "N 2.94 -3.19 0.07", "N 2.94 3.19 0.07", "N -3.34 3.13 -0.01", "N -3.34 -3.13 -0.01", "N -0.25 3.14 0.14", "N -0.25 -3.14 0.14", "N 2.97 0.00 0.00", "N -3.42 0.00 -0.01"]}}, "as_the_other_functionals_relaxed_it": {"rev-vdW-DF2": {"lattice_longer_by_percent": 0.4, "binding": "Its Zr is bonded to 1 N of the surface; 4 of its Cl are each bonded to 1 Ta of the surface.", "bond_from_its_Zr_to_N_ang": 2.16}, "vdW-DF2": {"lattice_longer_by_percent": 2.9, "binding": "Its Zr is bonded to 1 N of the surface; 4 of its Cl are each bonded to 1 Ta of the surface. Within the slab 1 Ta–N bond formed.", "bond_from_its_Zr_to_N_ang": 2.14}}, "orbital_levels_from_the_vacuum_eV": {"about": "An empty level within 1.2 eV of the vacuum is left out.", "r²SCAN+rVV10": {"free_adsorbate": {"highest_filled": -8.67, "lowest_empty": -3.37}}}, "runs_below": "They are those on the slab with its adsorbate, and any that ran out of memory. The references' had like inputs, and are left out with their warnings. The first steps were stopped after six on purpose, which the DFT code can call a failure.", "run_times": ["run in the DFT code that needed more memory, 12 runs: 126 to 456 s each on 8 vCPUs (AMD EPYC).", "relaxations with a learned potential, and not DFT (101 atoms): 37 s on one shared H100.", "search for poses with the learned potential PET-MAD-S 1.6.0 and D3 (101 atoms): 824 s on 16 vCPUs (AMD EPYC).", "r²SCAN+rVV10 first steps from several poses in the DFT code, 2 runs (101 atoms): 1,576 to 2,279 s each on 16 vCPUs (AMD EPYC).", "r²SCAN+rVV10 relaxation (101 atoms): 601 s on 16 vCPUs (AMD EPYC).", "r²SCAN+rVV10 forces at displaced structures, for vibrations, in the DFT code (101 atoms): 10,175 s on 16 vCPUs (AMD EPYC).", "r²SCAN+rVV10 single point (101 atoms): 1,018 s on 16 vCPUs (AMD EPYC).", "rev-vdW-DF2 relaxation (101 atoms): 374 s on 16 vCPUs (AMD EPYC).", "rev-vdW-DF2 single point (101 atoms): 117 s on 16 vCPUs (AMD EPYC).", "vdW-DF2 relaxation (101 atoms): 836 s on 16 vCPUs (AMD EPYC).", "vdW-DF2 single point (101 atoms): 171 s on 16 vCPUs (AMD EPYC)."]}